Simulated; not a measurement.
{"film": "amorphous In–Ga–Zn oxide (In:Ga:Zn = 4:2:3)", "defect": "an oxygen vacancy", "method": "Plane-wave PAW DFT in VASP 6.6.1, with the potentials In_d, Ga_d_GW, Zn, O and H, at 450 eV, in a periodic amorphous cell of about 72 metal atoms, made self-consistent at the one k-point (¼, ¼, ¼). Each run begins with a rough one in PBEsol, which in a charged cell gives a BRMIX warning, as it starts from neutral atoms. Every run is a single point at a structure that r²SCAN relaxed in our DFT code, in a cell that a learned potential had quenched. A defect's structure is a minimum from a search about one site. It needn't be the lowest there, nor its charge the stable one. The cell has one defect for about 100 O, and a uniform background cancels any charge. Its O are matched to the perfect film's by the least movement, which also names any vacant site, and a distance from the defect is from the nearest of that site and its H. r²SCAN and LAK are meta-GGAs, and HSE06 is a screened hybrid. A shift is a core electron's binding energy, as XPS sees it, less its element's mean in the perfect cell. An initial-state shift has no hole, and is that of the depth of r²SCAN's 1s level, for the metals too. A shift with the hole comes from the cost in total energy of taking an electron from one atom's O 1s, In 3d, Ga 2p or Zn 2p shell and out of the cell, while the valence electrons relax, without spin, and the atoms and the other core electrons are held. That cost less the 1s level's depth is set against its mean over eight O, or two atoms of that metal, drawn at random from the perfect cell, and the difference is added to the initial-state shift. A defect's cell is aligned with the perfect one on the levels of the half of the atoms that lie furthest from the defect. The atoms described are any hydroxyl's O, the nearest metal to any H on metal and, where electrons are trapped, the nearby metal or pair of metals whose spheres gain most s electrons in r²SCAN. Beside an H, those must also match the metals that hold the electrons in our DFT code. If that leaves no O or no metal, the most changed one is added, which is that within 4 Å whose 1s level the defect moves most, up or down. In, Ga and Zn count as bonded to O within 2.65, 2.35 and 2.5 Å, and to H within 2.45, 2.2 and 2.25, and H to O within 1.3.", "film's_making": "The film is modelled by 6 cubic, periodic and stoichiometric cells of 168 atoms, with no surface and no hydrogen of their own. A learned potential cooled each from a melt, at 10 K/ps from 1,900 to 700 K, at no pressure. 2 more of this film's cells were dropped for beginning to crystallise. r²SCAN relaxed the cells to zero pressure, though a cube keeps a shear stress of about 1 GPa, and aged them: it put a vacancy (neutral, and +2) or a proton at each O, or a hydride beside each metal atom, relaxed, undid that and relaxed again, and kept any form that was over 0.04 eV lower with no O–O or metal–metal bond. A wider search can still find lower ones. A sputtered or ALD film isn't made so, and its structure may differ.", "known_errors": "An initial-state shift can have the wrong sign beside a defect: in our first 450 or so defects, r²SCAN's hole added 0.4 to 1.0 eV at a hydroxyl, and took 0.3 to 1.0 eV from a metal with trapped electrons, 0.2 ± 0.1 from a hydride's metal and 0.1 ± 0.2 from an O beside a vacancy. Beside a charged defect that was alone, with no free carriers, the shifts would be roughly 0.2 eV higher for each positive charge and lower for each negative one, which can be 100% of them, and that isn't added. The few drawn atoms leave the zero of the shifts with a hole unsure by about 0.04 eV, or 8% of a shift of 0.5 eV. In five defects' cells, a cutoff of 600 eV or four k-points moved r²SCAN's shifts by at most 0.01 eV, or 2% of their mean size. Between gases, such shifts were within about 5% of those of PySCF with all electrons, though each metal had only two or three gases. No larger cell was tried, and no second code has repeated a film.", "lab_check": "Against hydroxyls' measured O 1s shifts in eight crystalline hydroxides and oxyhydroxides, r²SCAN's were 14% (0.16 eV) off on average, mostly too small, which passes our bar of 25%. LAK's and HSE06's were 12% off. In amorphous InGaZnO₄, ZnGa₂O₄ and ZnAl₂O₄, seven separations of O 1s from a metal's line, less the same in that metal's own oxide, were 92% (0.23 eV) off in r²SCAN, which misses that bar, though the sources themselves scatter by 0.1 to 0.3 eV. The shifts of metal–metal bonds in GaSe and InSe had the right sign and were 33% too small, but are too few for a test. No shift at a vacancy or a hydride was checked.", "series": "XPS shifts: oxygen vacancies in amorphous In–Ga–Zn oxide (In:Ga:Zn = 4:2:3)", "cell": {"name": "cell 1, site 120", "atoms_with_no_defect": "In32 Ga16 Zn24 O96", "side_Å": 12.83, "film's_density_g/cm³": 6.04}, "charge": "+2", "metals_about_the_vacant_site_in_the_perfect_film": "InGa2Zn", "atoms_within_4_Å_of_the_defect_or_described_below,_by_their_numbers_in_this_cell,_xyz_in_Å": "the vacant site: 0.00 0.00 0.00; O 108: 0.42 0.15 -2.11; O 141: -0.82 -0.79 1.88; In 30: 2.20 0.01 0.00; Ga 35: -0.35 1.01 1.94; Ga 39: -0.99 -2.10 0.61; O 90: 1.45 1.12 1.64; O 111: 1.58 -1.87 0.74; O 135: -0.51 -2.38 -1.25; O 91: -1.60 2.14 1.38; Zn 57: -0.40 1.88 -2.45; Ga 44: -0.45 -1.30 -2.85; Zn 65: -2.62 1.85 -0.26; O 163: -2.92 0.40 -1.54; O 79: -1.24 2.97 -1.14; O 144: 2.71 2.06 -0.77; O 76: -2.78 -2.32 0.21; In 8: 1.27 -3.46 -0.66; O 139: 3.33 -0.60 -1.85; O 99: -0.38 -3.80 1.09; In 27: 1.52 -2.33 2.87", "about_this_form": ["This form is a minimum in r²SCAN, but not in HSE06. Relaxing it in HSE06 in our DFT code led to another structure, with a move of 0.7 Å. All values here, HSE06's included, are at r²SCAN's structure."], "atoms": [{"line": "O 1s of atom 111", "is": "the most changed O within 4 Å", "neighbours_(and_how_many_O_each_metal_has)": "In at 2.11 Å (5 O), In at 2.14 Å (6 O), In at 2.18 Å (5 O)", "from_the_defect_Å": 2.56, "in_the_perfect_film": "In at 2.10 Å (6 O), In at 2.12 Å (6 O), In at 2.13 Å (6 O)", "moved_from_there_Å": 0.49, "initial-state_shift_in_r²SCAN_eV": 0.31, "of_which_the_change_from_the_perfect_film_eV": 0.68, "shift_with_the_hole_eV": {"r²SCAN": 0.1, "LAK": 0.14, "HSE06": 0.15}}, {"line": "Zn 2p of atom 65", "is": "the most changed metal within 4 Å", "neighbours": "O at 1.95, 1.95, 1.98 and 1.99 Å; nearest metal Zn at 2.75 Å", "from_the_defect_Å": 3.22, "in_the_perfect_film": "O at 1.92, 2.00, 2.01 and 2.08 Å; nearest metal Zn at 2.63 Å", "moved_from_there_Å": 0.38, "initial-state_shift_in_r²SCAN_eV": -0.33, "of_which_the_change_from_the_perfect_film_eV": -0.64, "shift_with_the_hole_eV": {"r²SCAN": -0.22, "LAK": -0.23, "HSE06": -0.24}}], "other_atoms_within_4_Å": {"columns": "the atom (and its neighbours), its distance from the defect in Å, its initial-state shift in r²SCAN, and the change in that from the perfect film, in eV", "rows": ["O 108 (GaZn, was InGaZn) 2.16 -0.09 -0.13", "O 141 (Ga2Zn, was InGa2Zn) 2.19 0.56 0.41", "In 30 (5 O, was 6 O) 2.20 0.43 0.46", "Ga 35 (4 O, was 5 O) 2.21 -0.18 0.08", "Ga 39 (4 O, was 5 O) 2.40 0.38 0.18", "O 90 (In2Ga) 2.46 -0.08 0.42", "O 135 (In2Ga2) 2.74 0.80 0.24", "O 91 (GaZn2, was InGaZn2) 3.01 -0.37 -0.28", "Zn 57 (4 O) 3.11 -0.31 -0.27", "Ga 44 (4 O) 3.17 0.22 0.17", "O 163 (GaZn2, was GaZn3) 3.33 -0.05 -0.30", "O 79 (Zn4) 3.41 -0.61 -0.24", "O 144 (In3Zn) 3.49 0.28 -0.01", "O 76 (InGaZn2) 3.63 0.14 0.27", "In 8 (6 O) 3.75 0.05 0.24", "O 139 (In4) 3.86 0.34 0.00", "O 99 (In2Ga2, was InGa2) 3.97 -0.07 0.17", "In 27 (5 O, was 6 O) 3.99 0.42 0.36"]}, "initial-state_shifts_in_r²SCAN_of_the_cell's_95_O": {"mean_change_from_the_perfect_film_of_the_12_within_4_Å_eV": 0.1, "greatest_eV": {"here": 0.94, "at_the_same_sites_in_the_perfect_film": 0.69}, "number_over_+0.8_eV": {"here": 1, "at_the_same_sites_in_the_perfect_film": 0}}, "rough_addition_to_the_shifts_beside_the_defect_if_it_were_alone,_with_no_background_or_free_carriers,_as_a_point_charge_in_the_film's_calculated_static_permittivity_eV": 0.4, "mean_seconds_for_one_hole_on_16_vCPUs,_with_the_last_two_starting_from_r²SCAN's_orbitals": {"the start in PBEsol": 263, "r²SCAN": 467, "LAK": 594, "HSE06": 3214}, "run_times": ["r²SCAN ground state, with core levels and field gradients, in VASP, 2 runs (167 to 168 atoms): 425 to 820 s each on 16 vCPUs (AMD EPYC, Intel Xeon).", "single points with a core hole in r²SCAN, then LAK, then HSE06, in VASP, 2 runs (167 atoms): 3,672 to 5,410 s each on 16 vCPUs (AMD EPYC, Intel Xeon).", "LAK ground state, with core levels and field gradients, in VASP (167 atoms): 985 s on 16 vCPUs (AMD EPYC).", "HSE06 ground state, with core levels and field gradients, in VASP (167 atoms): 3,256 s on 16 vCPUs (AMD EPYC)."]}